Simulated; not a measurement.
{"formula": "C9H8N4O2S", "space_group": "P-1", "property": "band gap", "method": {"name": "HSE06, without phonons or spin–orbit coupling, but for the values that name the coupling", "program": "dft", "known_error": ""}, "notes": ["Coordinates of k are in the reciprocal axes of the conventional cell."], "structure": {"cell": {"a": 4.974, "b": 5.54, "c": 17.589, "alpha": 81, "beta": 85.32, "gamma": 79.02}, "sites": [["C", "2i", 0.065, 0.0443, 0.2169], ["C", "2i", 0.0841, 0.205, 0.1483], ["C", "2i", 0.0568, 0.8045, 0.9158], ["C", "2i", 0.1037, 0.1317, 0.778], ["C", "2i", 0.138, 0.3029, 0.7036], ["C", "2i", 0.2225, 0.982, 0.9102], ["C", "2i", 0.2473, 0.1432, 0.842], ["C", "2i", 0.3297, 0.0825, 0.4249], ["C", "2i", 0.3561, 0.1857, 0.65], ["H", "2i", 0.0573, 0.6451, 0.3246], ["H", "2i", 0.0389, 0.6767, 0.9682], ["H", "2i", 0.0267, 0.2301, 0.4991], ["H", "2i", 0.1822, 0.0575, 0.2649], ["H", "2i", 0.198, 0.4724, 0.7152], ["H", "2i", 0.253, 0.428, 0.4535], ["H", "2i", 0.3344, -0.0066, 0.9595], ["H", "2i", 0.379, 0.2804, 0.8383], ["O", "2i", 0.2926, 0.5203, 0.0816], ["O", "2i", 0.3712, 0.4047, 0.2023], ["N", "2i", 0.1828, 0.2662, 0.4596], ["N", "2i", 0.2613, 0.3895, 0.1436], ["N", "2i", 0.2717, 0.8568, 0.4305], ["N", "2i", 0.4523, 0.707, 0.3873], ["S", "2i", 0.38, 0.8795, 0.6346]], "relaxed_in": "r²SCAN+rVV10", "starting_structure": "a measured one from the Crystallography Open Database"}, "values": {"band_gap_eV": 2.57, "gap_type": "direct", "valence_top_at": "zone-boundary point k = (0.5, 0.5, 0)", "conduction_bottom_at": "zone-boundary point k = (0.5, 0.5, 0)", "least_direct_gap_eV": 2.57, "band_gap_with_spin_orbit_eV": 2.57}, "ground_state": {"method": "r²SCAN+rVV10", "program": "dft", "energy_above_hull_meV_per_atom": 354, "band_gap_eV": 1.69, "magnetic_order": "none"}, "notes_on_the_results": {"notes": ["The valence bands are as high at the zone-boundary point k = (0.5, 0.5, 0.5), to within 0.01 eV.", "Spin–orbit coupling doesn't change the gap in r²SCAN on this structure, and so is taken not to change HSE06's.", "The remaining notes are on the crystal's structure and ground state.", "Its volume ends 5% smaller than in the measured structure from which it began. The calculation leaves out thermal and zero-point expansion."]}, "run_times": {"this_property": ["HSE06 single point with band energies (48 atoms, 24 k-points, bands at 5 k-points): 27 s on 32 vCPUs (AMD EPYC).", "r²SCAN single point, 2 runs (48 atoms): 9 s (24 k-points) and 17 s (98 k-points) on 16 vCPUs (AMD EPYC).", "r²SCAN single point with band energies, 2 runs (48 atoms, 24 k-points): 12 s (bands at 31 k-points) and 19 s (bands at 97 k-points) on 16 vCPUs (AMD EPYC).", "r²SCAN+SOC single point with band energies (48 atoms, 24 k-points, with a search for the band edges over many further k-points): 38 s on 16 vCPUs (AMD EPYC).", "Together these used 40 vCPU-minutes.", "Of these, the runs added for a study of the band edges with spin–orbit coupling (methods run: r²SCAN, r²SCAN+SOC) used 25 vCPU-minutes.", "A calculation may also rest on runs that weren't added for it."]}}